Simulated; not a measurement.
{"formula": "Bi2S6O21", "space_group": "P-1", "property": "relaxed structure and formation energy", "method": {"name": "r²SCAN+rVV10", "program": "dft", "known_error": "On layered crystals in our tests, it missed measured formation enthalpies by 0.08 eV per atom and volumes by 1.9% on average. Its competing phases and elements may have used any of our builds. Put on one zero, their energies agreed within 0.13 meV per atom in nine of ten, but about one magnetic run in fifty ended in another state."}, "notes": ["The values with spin–orbit coupling rest on a further run, with no atom moved. All the others leave it out. In our tests on four compounds of Pb, formation energies lay 0.12 eV per atom below measured enthalpies on average without the coupling, and 0.03 below with it.", "The hull is built from a list of measured and predicted phases of these elements, in the same method. Most of those were relaxed by a learned potential and then loosely by DFT, which in a few left the potential's cell as it was.", "Without spin–orbit coupling, which lowers free atoms of Tl, Pb, Bi and Po, the cohesive energy is too high.", "A label such as Bi1 counts that element's sites, in the structure's order.", "A crystal with this formula and space group has been made, but this one began from another, predicted structure, and needn't have the same arrangement of atoms.", "The formation energy is relative to rhombohedral Bi, orthorhombic S₈ and O₂ molecules.", "Our list of phases has no other structure of this formula, so none was compared.", "Without spin–orbit coupling, a wide gap in r²SCAN+rVV10 of an oxide of Bi is typically within about 10% of the measured edge of absorption.", "With spin–orbit coupling a gap in r²SCAN+rVV10 is usually too narrow, so it needn't be nearer the real one than the gap without."], "caution": "Some of these results are doubtful; see the notes after them.", "structure": {"cell": {"a": 6.54, "b": 10.185, "c": 11.474, "alpha": 91.13, "beta": 97.35, "gamma": 94.39}, "sites": [["Bi", "2i", 0.0906, 0.0944, 0.2668], ["Bi", "2i", 0.3416, 0.4136, 0.7239], ["S", "2i", 0.0838, 0.8098, 0.4493], ["S", "2i", 0.1296, 0.446, 0.2349], ["S", "2i", 0.1658, 0.1698, 0.9296], ["S", "2i", 0.2218, 0.6736, 0.9089], ["S", "2i", 0.4247, 0.0672, 0.7746], ["S", "2i", 0.4673, 0.702, 0.5419], ["O", "2i", 0.0169, 0.5118, 0.6894], ["O", "2i", -0.0118, 0.0975, 0.8615], ["O", "2i", 0.0052, 0.4216, 0.1068], ["O", "2i", 0.029, 0.7978, 0.5672], ["O", "2i", 0.0706, 0.2474, 0.6423], ["O", "2i", 0.166, 0.9414, 0.4234], ["O", "2i", 0.1878, 0.7776, 0.8245], ["O", "2i", 0.1698, 0.165, 0.0545], ["O", "2i", 0.2127, 0.3225, 0.2698], ["O", "2i", 0.2107, 0.302, 0.8885], ["O", "2i", 0.2477, 0.7121, 0.0296], ["O", "2i", 0.2681, 0.7153, 0.4406], ["O", "2i", 0.2396, 0.0076, 0.7032], ["O", "2i", 0.2905, 0.5474, 0.2191], ["O", "2i", 0.3686, 0.5831, 0.8756], ["O", "2i", 0.381, 0.6272, 0.6325], ["O", "2i", 0.4115, 0.0191, 0.2044], ["O", "2i", 0.364, 0.0869, 0.9072], ["O", "2i", 0.4058, 0.3741, 0.5253], ["O", "2i", 0.4472, 0.1668, 0.4233], ["O", "2i", 0.5107, 0.803, 0.2637]], "relaxed_in": "r²SCAN+rVV10", "before_relaxation": {"source": "a calculated one from the Alexandria database", "space_group": "P-1", "cell": {"a": 6.699, "b": 10.15, "c": 12.465, "alpha": 90.74, "beta": 96.43, "gamma": 93.02}, "sites": [["Bi", "2i", 0.0547, 0.0838, 0.2757], ["Bi", "2i", 0.34, 0.4179, 0.7148], ["S", "2i", 0.0692, 0.804, 0.4523], ["S", "2i", 0.1358, 0.4381, 0.239], ["S", "2i", 0.1907, 0.1667, 0.9113], ["S", "2i", 0.2055, 0.6682, 0.9006], ["S", "2i", 0.4478, 0.0671, 0.7615], ["S", "2i", 0.4564, 0.7014, 0.5344], ["O", "2i", 0.012, 0.515, 0.6928], ["O", "2i", 0.0163, 0.0902, 0.8536], ["O", "2i", 0.0209, 0.4199, 0.1183], ["O", "2i", 0.0236, 0.8003, 0.5642], ["O", "2i", 0.0877, 0.2543, 0.6262], ["O", "2i", 0.1445, 0.9348, 0.4207], ["O", "2i", 0.1773, 0.7853, 0.8327], ["O", "2i", 0.2051, 0.1629, 0.0262], ["O", "2i", 0.2085, 0.3092, 0.2711], ["O", "2i", 0.2203, 0.298, 0.8655], ["O", "2i", 0.232, 0.6912, 0.0143], ["O", "2i", 0.2478, 0.7055, 0.444], ["O", "2i", 0.2683, 0.005, 0.6974], ["O", "2i", 0.2988, 0.5356, 0.2262], ["O", "2i", 0.3475, 0.5799, 0.8591], ["O", "2i", 0.384, 0.6281, 0.6242], ["O", "2i", 0.3852, 0.0184, 0.2242], ["O", "2i", 0.3914, 0.0831, 0.8847], ["O", "2i", 0.4214, 0.3761, 0.5302], ["O", "2i", 0.4722, 0.1651, 0.4401], ["O", "2i", 0.4994, 0.8009, 0.2753]]}}, "values": {"formation_energy_eV_per_atom": -1.411, "energy_above_hull_meV_per_atom": 0, "cohesive_energy_eV_per_atom": 4.29, "band_gap_eV": 4.98, "gap_is_direct": false, "least_direct_gap_eV": 5.0, "density_g_per_cm3": 4.16, "volume_Å3_per_atom": 13.02, "magnetic_order": "none", "formation_energy_with_spin_orbit_eV_per_atom": -1.368, "band_gap_with_spin_orbit_eV": 3.86, "least_direct_gap_with_spin_orbit_eV": 3.9, "dimensions_of_bonding": 3, "is_polar": false, "nearest_neighbours_Å": {"S–O": 1.42, "Bi–O": 2.39}, "neighbours": {"Bi1": "9 O at 2.39 to 2.80 Å", "Bi2": "8 O at 2.40 to 2.47 Å", "S1 and S2": "4 O at 1.44 to 1.61 Å", "S3, S4, S5 and S6": "4 O (3 at 1.42 to 1.46 and 1 at 1.63 to 1.70 Å)", "O1, O2, O4, O5, O6, O7, O8, O9, O10, O13, O14, O15, O16, O17, O19 and O21": "1 S at 1.43 to 1.46 Å and 1 Bi at 2.39 to 2.66 Å (S–O–Bi 132 to 162°)", "O3, O12 and O18": "2 S at 1.59 to 1.70 Å (119 to 126° apart)", "O11": "1 S at 1.42 Å", "O20": "1 S at 1.44 Å and 1 Bi at 2.80 Å (S–O–Bi 127°)"}, "lowest_mixture_of_other_formulas": [{"formula": "Bi2(SO4)3", "space_group": "C2/c", "share_of_atoms": 0.586, "formation_energy_eV_per_atom": -1.518, "structure_is_from": "the Materials Project"}, {"formula": "SO3", "space_group": "P2_1/c", "share_of_atoms": 0.414, "formation_energy_eV_per_atom": -1.164, "structure_is_from": "the Materials Project"}], "energy_above_that_mixture_meV_per_atom": -39}, "notes_on_the_results": {"notes": ["DFT reaches this structure both by itself and after a learned potential has taken the relaxation's first steps. No distortion of lower symmetry was looked for, except any that an order of spins or orbitals brings, so the crystal may be unstable against one.", "The crystal's relaxation moved far from the starting structure.", "Through its 9 O, Bi1 shares corners with 9 S. Through its 8 O, Bi2 shares corners with 8 S. Through their 4 O, S1 to S3, S5 and S6 each share corners with 3 Bi and 1 S (S–O–S 119 to 126°). Through its 4 O, S4 shares corners with 2 Bi and 1 S (S–O–S 119°).", "The crystal's strongest bonds, judged by their lengths, formed layers before its relaxation, and now form a three-dimensional network. A bond that joins them, Bi–O, has shortened from 3.47 to 2.66 Å.", "The relaxed crystal is itself among the listed phases, one from the Materials Project, and the Materials Project or the COD lists a sample in its space group.", "No moments survive from a start with parallel spins.", "The band gap is indirect, from the zone-boundary point k = (0.5, 0, −0.5) to Γ. The least direct gap lies at Γ. Here k is in the reciprocal axes of the conventional cell.", "Its band edges weren't searched for again with spin–orbit coupling, so its gap with that may be too wide."]}, "run_times": {"relaxation_and_ground_state": ["The learned potential PET-MAD, first guess at the structure, which DFT may not use (58 atoms): 46 s on 4 vCPUs (AMD EPYC).", "r²SCAN+rVV10 single point, 3 runs (58 atoms): from 13 s (12 k-points) to 26 s (16 k-points, spin-polarised) on 16 vCPUs (AMD EPYC), summing to 64 s.", "r²SCAN+rVV10 relaxation, 4 runs (58 atoms): from 13 s (12 k-points, 2 steps) to 57 s (16 k-points, 11 steps) on 16 vCPUs (AMD EPYC), summing to 2.5 min.", "r²SCAN+rVV10 single point with band energies, 2 runs (58 atoms, 16 k-points): 29 s (bands at 14 k-points) and 55 s (bands at 63 k-points) on 16 vCPUs (AMD EPYC).", "r²SCAN+rVV10+SOC single point with band energies (58 atoms, 12 k-points, bands at 12 k-points): 61 s on 16 vCPUs (AMD EPYC).", "Together these used 98 vCPU-minutes."]}}